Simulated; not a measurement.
{"formula": "BN", "space_group": "F-43m", "property": "the optical frequencies, with the atoms that move in each", "method": {"name": "lattice dynamics at Γ, starting from the crystal as relaxed in revPBE", "program": "our DFT code", "run_in": "revPBE", "as_run": ["Our DFT code calculated the vibrations at Γ by perturbation theory in revPBE, for the relaxed crystal."], "in_general": "The harmonic frequencies at the zone centre of the primitive cell are calculated in the ground state's own method and magnetic order, for a metal or an insulator. They leave out the longitudinal shift, anharmonicity and the rest of the zone, so they can't show that a crystal is stable. Against 15 or more crystals' measurements, r²SCAN's and HSE06's highest frequency was typically 2 or 3% off, more if soft. Our DFT code gives the force constants, or VASP the forces on displaced atoms, from which our own scripts take them. The scripts impose the crystal's symmetry and the acoustic sum rule, and find the modes."}, "notes": ["Our DFT code calculated the vibrations at Γ by perturbation theory in revPBE, for the relaxed crystal."], "structure": {"cell": {"a": 3.639}, "sites": [["B", "4a", 0, 0, 0], ["N", "4c", 0.25, 0.25, 0.25]], "relaxed_in": "revPBE", "starting_structure": "a measured one from the Crystallography Open Database"}, "values": {"lowest_optical_vibration_at_Γ_in_cm⁻¹": 1015, "highest_vibration_at_Γ_without_the_longitudinal_shift_in_cm⁻¹": 1015}, "notes_on_the_results": {"notes": ["Optical vibrations at Γ in cm⁻¹: 1015 (×3). Its kinetic energy is 56% B and 44% N. In a polar crystal these are the transverse frequencies.", "Each element's frequency in cm⁻¹, if one of its atoms moved in every primitive cell, all in step, with the other atoms held, as a root mean square over sites and directions: B 763 and N 670. That leaves out the forces between an atom and its own copies, the nearest 2.6 Å away, so an atom that moved alone could be far faster. The root mean square of all the frequencies at Γ, with the three acoustic ones as zero, is 718 cm⁻¹."]}, "run_times": {"this_calculation": ["Our DFT code, revPBE DFPT Γ-point phonons with their ground state (2 atoms, 9×9×9 k-mesh): 6 s on 4 vCPUs (Intel Xeon)."]}}